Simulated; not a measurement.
{"formula": "AgCrMo2O8", "space_group": "P-3m1", "property": "magnetic ground state among collinear orders", "method": {"name": "r²SCAN+U (U = 1 eV on Cr and 2.7 eV on Mo)", "program": "dft", "known_error": "On oxides and halides with a U in our tests, it told rightly whether a magnet has a net moment or is an antiferromagnet in 158 of 184, missed measured ordered moments by 0.3 μB on average, and gave an order to 10 of 11 that really have none. Its competing phases and elements may have used any of our builds. Put on one zero, their energies agreed within 0.13 meV per atom in nine of ten, but about one magnetic run in fifty ended in another state."}, "notes": ["The moments are spins alone, and a site's is that within a sphere whose radius is about 0.4 of its atom's shortest bond.", "In our tests on oxides, the gap in r²SCAN with a U missed measured ones by 0.5 eV on average, and was about as often too wide as too narrow.", "The nearest spins form triangles, whose three spins can't all be opposed. So a non-collinear order, which this search leaves out, may be lower."], "caution": "Some of these results are doubtful; see the notes after them.", "structure": {"cell": {"a": 5.656, "c": 6.336}, "sites": [["Ag", "1a", 0, 0, 0], ["Cr", "1b", 0, 0, 0.5], ["Mo", "2d", "1/3", "2/3", 0.2264], ["O", "2d", "1/3", "2/3", 0.9555], ["O", "6i", 0.1604, 0.8396, 0.3151]], "relaxed_in": "r²SCAN+U (U = 1 eV on Cr and 2.7 eV on Mo)", "starting_structure": "a calculated one from the Alexandria database"}, "values": {"magnetic_order": "antiferromagnetic", "kind_of_order_is_decided_in_this_method": true, "net_moment_μB_per_formula_unit": 0.0, "site_moments_μB": {"Cr": [2.37, -2.37]}, "list_of_orders": [{"order": "the ground state's order (spins opposed in 2/3 of the Cr–Cr pairs at 5.66 Å and none at 6.34 Å)", "energy_meV_per_magnetic_atom": -2.1}, {"order": "spins opposed in 2/3 of the Cr–Cr pairs at 5.66 Å and all at 6.34 Å", "energy_meV_per_magnetic_atom": -2.1}, {"order": "spins opposed in none of the Cr–Cr pairs at 5.66 Å and all at 6.34 Å", "energy_meV_per_magnetic_atom": -0.3}, {"order": "parallel spins", "energy_meV_per_magnetic_atom": 0}]}, "ground_state": {"method": "r²SCAN+U", "program": "dft", "energy_above_hull_meV_per_atom": 27}, "notes_on_the_results": {"notes": ["By their coarse meshes of k-points, the list's energies can be several meV off.", "Spins are opposed in 2/3 of the Cr–Cr pairs at 5.66 Å and in none at 6.34 Å. The spins form alternating (100) layers, 4.9 Å apart.", "This is the lowest state found from five collinear starts. The list's distances and energies, per Cr, are from rougher runs with fewer k-points, on the structure relaxed from parallel spins. With the full k-points, and relaxed only where that promised a gain, this state lies 2.1 meV per Cr below parallel spins. Relaxing this order promised next to no gain, so its structure is the one to which the parallel start relaxed. The list leaves out the state without moments, which lies at +3019."]}}